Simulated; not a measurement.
{"formula": "GaSb3(PO4)6", "space_group": "R3", "property": "relaxed structure and formation energy", "method": {"name": "r²SCAN", "program": "dft", "known_error": "On oxides and halides in our tests, it missed measured formation enthalpies by 0.07 eV per atom and volumes by 1% on average. Its competing phases and elements may have used any of our builds. Put on one zero, their energies agreed within 0.13 meV per atom in nine of ten, but about one magnetic run in fifty ended in another state."}, "notes": ["A learned potential took the relaxation's first steps, and DFT finished it. No distortion of lower symmetry was looked for, except any that an order of spins or orbitals brings, so the crystal may be unstable against one.", "The values with spin–orbit coupling rest on a further run, with no atom moved. All the others leave it out.", "The hull is built from a list of measured and predicted phases of these elements, in the same method. Most of those were relaxed by a learned potential and then loosely by DFT, which in a few left the potential's cell as it was.", "A label such as Sb1 counts that element's sites, in the structure's order.", "Our list of phases has no other structure of this formula, so none was compared.", "The gap in r²SCAN is typically 20 to 30% too narrow, by our tests."], "values": {"formation_energy_eV_per_atom": -2.088, "energy_above_hull_meV_per_atom": 0, "cohesive_energy_eV_per_atom": 5.0, "band_gap_eV": 3.75, "gap_is_direct": false, "least_direct_gap_eV": 3.78, "density_g_per_cm3": 3.79, "volume_Å3_per_atom": 12.94, "magnetic_order": "none", "formation_energy_with_spin_orbit_eV_per_atom": -2.084, "band_gap_with_spin_orbit_eV": 3.75, "least_direct_gap_with_spin_orbit_eV": 3.79, "dimensions_of_bonding": 3, "is_polar": true, "nearest_neighbours_Å": {"P–O": 1.48, "Ga–O": 1.93, "Sb–O": 1.95}, "neighbours": {"Ga": "6 O (3 at 1.93 and 3 at 1.95 Å) [GaO₆ octahedron, angles 85 to 97°]", "Sb1, Sb2 and Sb3": "6 O at 1.95 to 1.97 Å [SbO₆ octahedron, angles 84 to 99°]", "P1 and P2": "4 O at 1.48 to 1.55 Å", "O1 and O2": "1 P at 1.48 to 1.49 Å and 1 Ga at 1.93 to 1.95 Å (P–O–Ga 138 to 155°)", "O3, O4, O5, O6, O7 and O8": "1 P at 1.54 to 1.55 Å and 1 Sb at 1.95 to 1.97 Å (P–O–Sb 135 to 154°)"}, "lowest_mixture_of_other_formulas": [{"formula": "SbO(PO4)", "space_group": "C2/c", "share_of_atoms": 0.618, "formation_energy_eV_per_atom": -1.939, "structure_is_from": "the Materials Project"}, {"formula": "GaP3O9", "space_group": "Cc", "share_of_atoms": 0.382, "formation_energy_eV_per_atom": -2.287, "structure_is_from": "the Materials Project"}], "energy_above_that_mixture_meV_per_atom": -16}, "structure": {"cell": {"a": 8.265, "c": 22.303}, "sites": [["Ga", "3a", 0, 0, 0.0005], ["Sb", "3a", 0, 0, 0.21], ["Sb", "3a", 0, 0, 0.5082], ["Sb", "3a", 0, 0, 0.7161], ["P", "9b", 0.0043, 0.7096, 0.6086], ["P", "9b", 0.0499, 0.3808, 0.7745], ["O", "9b", 0.007, 0.1975, 0.0504], ["O", "9b", 0.0347, 0.8322, 0.9491], ["O", "9b", 0.0833, 0.8608, 0.5587], ["O", "9b", 0.0885, 0.8651, 0.2596], ["O", "9b", 0.1468, 0.6846, 0.334], ["O", "9b", 0.1658, 0.467, 0.4371], ["O", "9b", 0.1926, 0.4424, 0.8269], ["O", "9b", 0.1952, 0.4452, 0.1244]], "relaxed_in": "r²SCAN", "before_relaxation": {"source": "a guess, made by putting other elements into another crystal's structure, and relaxing or resizing it with learned potentials", "space_group": "R3", "cell": {"a": 8.27, "c": 22.291}, "sites": [["Ga", "3a", 0, 0, 0], ["Sb", "3a", 0, 0, 0.2093], ["Sb", "3a", 0, 0, 0.5085], ["Sb", "3a", 0, 0, 0.7163], ["P", "9b", 0.0038, 0.7094, 0.6086], ["P", "9b", 0.0497, 0.3811, 0.7742], ["O", "9b", 0.0065, 0.1981, 0.0498], ["O", "9b", 0.0367, 0.8324, 0.9488], ["O", "9b", 0.0859, 0.8622, 0.5591], ["O", "9b", 0.0909, 0.8659, 0.2591], ["O", "9b", 0.1451, 0.6839, 0.3343], ["O", "9b", 0.1661, 0.4647, 0.4373], ["O", "9b", 0.1935, 0.4412, 0.8264], ["O", "9b", 0.1965, 0.4435, 0.1244]]}}, "notes_on_the_results": {"notes": ["Through its 6 O, Ga shares corners with 6 P. Through its 6 O, each Sb shares corners with 6 P. Through its 4 O, each P shares corners with 1 Ga and 3 Sb.", "The formation energy is relative to α-Ga, rhombohedral Sb, black P (measured enthalpies usually start from red P or else from white P, which lies higher) and O₂ molecules.", "The relaxed crystal is itself among the listed phases, one built by analogy with a form of FeSb₃P₆O₂₄.", "No moments survive from a start with parallel spins.", "The band gap is indirect, from a point near k = (0, 0, 0.6) to Γ. At their nearest, the two edges' k-points lie 0.17 Å⁻¹ apart. The least direct gap lies at Γ. Here k is in the reciprocal axes of the conventional cell."]}, "run_times": {"relaxation_and_ground_state": ["The learned potential PET-MAD, first guess at the structure, which DFT may not use (34 atoms): 16 s on 4 vCPUs (Intel Xeon).", "r²SCAN single point, 2 runs (34 atoms): 11 s (25 k-points, spin-polarised) and 16 s (98 k-points) on 16 vCPUs (AMD EPYC).", "r²SCAN single point (34 atoms, 16 k-points): 10 s on 4 vCPUs (AMD EPYC).", "r²SCAN relaxation (34 atoms, 25 k-points, 6 steps): 13 s on 16 vCPUs (AMD EPYC).", "r²SCAN single point with band energies, 2 runs (34 atoms, 25 k-points): 14 s (bands at 18 k-points) and 26 s (bands at 44 k-points) on 16 vCPUs (AMD EPYC).", "r²SCAN+SOC single point with band energies (34 atoms, 16 k-points, bands at 10 k-points): 32 s on 16 vCPUs (AMD EPYC).", "Together these used 32 vCPU-minutes."]}}